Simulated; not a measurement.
{"formula": "InS", "space_group": "I4/mmm", "property": "surface energy and band edges", "of": {"face": "(1 1 0)", "termination": "InS, with InS at 2.82 Å beneath it as cut"}, "method": {"name": "r²SCAN on a slab, with HSE06 for the band edges that are marked so", "program": "dft", "known_error": "In our tests on ten faces, ionisation energies were on average 0.4 eV off in HSE06 and 0.8 in r²SCAN, and up to 1.1 and 1.7 too low (MgO), and seven faces' affinities 0.3 and 0.4 eV off on average, and up to 0.9 and 1.2; the surface energy is untested."}, "notes": ["The cut breaks 12.6 In–S (2.83 Å) bonds per nm², for the two new faces together.", "The slab is bare and stoichiometric. A learned potential (PET-OMat) chose its cut and starting positions, from which r²SCAN relaxed it, with its middle held. A reconstruction may have been missed."], "caution": "The crystal's structure or ground state is in some doubt; see the notes after the results.", "values": {"surface_energy_J_per_m2": 0.29, "ionisation_energy_eV": 4.74, "electron_affinity_eV": 4.44, "ionisation_energy_hse06_eV": 4.89, "electron_affinity_hse06_eV": 4.27, "gap_at_face_eV": 0.3, "tensile_surface_stress_averaged_over_directions_N_per_m": 0.5, "outer_atoms_move_out_from_slab_middle_A": {"In": -0.17, "S": 0.01}}, "structure": {"cell": {"a": 3.981, "c": 11.272}, "sites": [["In", "4e", 0, 0, 0.124], ["S", "4e", 0, 0, 0.3481]], "relaxed_in": "r²SCAN", "starting_structure": "a calculated one from the Materials Cloud three-dimensional crystals database, as copied in the data set Massive Atomic Diversity", "slab": {"atoms": 32, "thickness_A": 22.5, "surface_cell": {"a": 5.63, "b": 6.3, "gamma": 116.5}}}, "ground_state": {"method": "r²SCAN", "program": "dft", "energy_above_hull_meV_per_atom": 44, "magnetic_order": "none"}, "notes_on_the_results": {"notes": ["The remaining notes are on the crystal's structure and ground state.", "The crystal lies 44 meV per atom above another structure of this formula, one built by analogy with a form of InSe, in space group P6_3/mmc.", "Another structure of this formula, a measured one (COD 1540925) in space group Pnnm, lies 39 meV per atom below the crystal.", "In r²SCAN, a gap as narrow as this crystal's is often half the real one, or less."]}, "run_times": {"this_property": ["The learned potential PET-OMat, first guess at the structure, which DFT may not use (4 atoms): 9 s on 4 vCPUs (AMD EPYC).", "The learned potential PET-OMat, screening and relaxations of candidate slabs, 3 runs (at most 128 atoms): from 30 s (1 face) to 2.0 min (13 faces) on 16 vCPUs (AMD EPYC), summing to 3.3 min.", "r²SCAN relaxation in a fixed cell, 6 runs (cell with vacuum): from 13 s (24 atoms, 16 k-points, 4 steps) to 34 s (40 atoms, 12 k-points, 6 steps) on 16 vCPUs (AMD EPYC), summing to 1.8 min.", "r²SCAN single point, 6 runs: from 7 s (4 atoms, 300 k-points) to 24 s (24 atoms, 25 k-points, cell with vacuum) on 4 vCPUs (AMD EPYC), summing to 81 s.", "r²SCAN single point, 5 runs (cell with vacuum): from 10 s (16 atoms, 64 k-points) to 26 s (40 atoms, 20 k-points) on 16 vCPUs (AMD EPYC), summing to 74 s.", "r²SCAN single point with band energies, 3 runs (cell with vacuum): from 20 s (24 atoms, 64 k-points, bands at 32 k-points) to 36 s (40 atoms, 20 k-points, bands at 20 k-points) on 16 vCPUs (AMD EPYC), summing to 82 s.", "r²SCAN single point with band energies (4 atoms, 243 k-points, bands at 1 k-point): 5 s on 4 vCPUs (AMD EPYC).", "HSE06 single point with band energies (4 atoms, 243 k-points, bands at 4 k-points): 13 s on 16 vCPUs (AMD EPYC).", "HSE06 single point, 2 runs (cell with vacuum): 2.7 min (24 atoms, 9 k-points) and 7.9 min (28 atoms, 6 k-points) on 16 vCPUs (AMD EPYC).", "Together these used 5.1 vCPU-hours.", "These runs were for 3 cuts of its faces together."]}}